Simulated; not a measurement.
{"formula": "ThGeSe", "space_group": "I4/mmm", "property": "band gap", "method": {"name": "HSE06, without phonons or spin–orbit coupling, but for the values that name the coupling", "program": "dft", "known_error": "In our tests HSE06 closed several narrow gaps, of up to 0.3 eV, and an optical one of 0.75 eV. A zero can also be false where the real crystal has a lower symmetry."}, "notes": ["The calculation keeps the crystal's symmetry, so it could miss a gap that needs orbitals or charges to order, or atoms to pair."], "structure": {"cell": {"a": 4.064, "c": 17.623}, "sites": [["Th", "4e", 0, 0, 0.1323], ["Ge", "4c", 0, 0.5, 0], ["Se", "4e", 0, 0, 0.3117]], "relaxed_in": "r²SCAN", "starting_structure": "a calculated one from the Materials Project"}, "values": {"band_gap_eV": 0.0, "band_gap_with_spin_orbit_eV": 0.0}, "ground_state": {"method": "r²SCAN", "program": "dft", "energy_above_hull_meV_per_atom": 0, "band_gap_eV": 0.0, "band_gap_with_spin_orbit_eV": 0.0, "magnetic_order": "none"}, "notes_on_the_results": {"notes": ["When HSE06 is made self-consistent with spin–orbit coupling, any gap is still under 0.05 eV."]}, "run_times": {"this_property": ["HSE06 single point with band energies (6 atoms, 147 k-points, bands at 10 k-points): 2.1 min on 16 vCPUs (AMD EPYC).", "HSE06+SOC single point with band energies (6 atoms, 147 k-points, bands at 2 k-points): 6.1 min on 16 vCPUs (AMD EPYC).", "Together these used 2.2 vCPU-hours."]}}